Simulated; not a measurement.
{"formula": "GdSb2O4I", "space_group": "P4/mmm", "property": "magnetic ground state among collinear orders", "method": {"name": "r²SCAN", "program": "dft", "known_error": "On compounds whose moments are Gd's in our tests, it told rightly whether a magnet has a net moment or is an antiferromagnet in 74 of 88, and gave a net moment to 14 of the 68 antiferromagnets. Its competing phases and elements may have used any of our builds. Put on one zero, their energies agreed within 0.13 meV per atom in nine of ten, but about one magnetic run in fifty ended in another state."}, "notes": ["The moments are spins alone, and a site's is that within a sphere whose radius is about 0.4 of its atom's shortest bond.", "The values with spin–orbit coupling rest on a further run, with no atom moved and the spins started along c. All the others leave it out.", "With spin–orbit coupling a gap in r²SCAN is usually too narrow, so it needn't be nearer the real one than the gap without."], "caution": "Some of these results are doubtful; see the notes after them.", "values": {"magnetic_order": "antiferromagnetic", "kind_of_order_is_decided_in_this_method": true, "net_moment_μB_per_formula_unit": 0.0, "site_moments_μB": {"Gd": [6.88, -6.88]}, "with_spin_orbit": {"sizes_of_spin_moments_μB": {"Gd": 6.86}}, "without_it_on_the_same_k_points": {"sizes_of_spin_moments_μB": {"Gd": 6.88}}, "list_of_orders": [{"order": "the ground state's order (spins opposed in all of the Gd–Gd pairs at 3.84 Å and all at 9.55 Å)", "energy_meV_per_magnetic_atom": -1.2}, {"order": "spins opposed in all of the Gd–Gd pairs at 3.84 Å and none at 9.55 Å", "energy_meV_per_magnetic_atom": -1.2}, {"order": "spins opposed in half of the Gd–Gd pairs at 3.84 Å and all at 9.55 Å", "energy_meV_per_magnetic_atom": -0.8}, {"order": "spins opposed in half of the Gd–Gd pairs at 3.84 Å and none at 9.55 Å", "energy_meV_per_magnetic_atom": -0.8}, {"order": "parallel spins", "energy_meV_per_magnetic_atom": 0}]}, "structure": {"cell": {"a": 3.844, "c": 9.55}, "sites": [["Gd", "1a", 0, 0, 0], ["Sb", "2h", 0.5, 0.5, 0.2561], ["O", "4i", 0, 0.5, 0.1498], ["I", "1b", 0, 0, 0.5]], "relaxed_in": "r²SCAN", "starting_structure": "a calculated one, made by putting other elements into a structure from the Materials Project or the Crystallography Open Database and relaxing it with the learned potential PET-OMat"}, "ground_state": {"method": "r²SCAN", "program": "dft", "energy_above_hull_meV_per_atom": 26}, "notes_on_the_results": {"notes": ["By their coarse meshes of k-points, the list's energies can be several meV off.", "Spins are opposed in all of the Gd–Gd pairs at 3.84 Å and in none at 5.44 Å. The spins form alternating (111) layers, 2.6 Å apart.", "This is the lowest state found from six collinear starts. The list's distances and energies, per Gd, are from rougher runs with fewer k-points, on the structure relaxed from parallel spins. With the full k-points, and relaxed only where that promised a gain, this state lies 1.2 meV per Gd below parallel spins. Relaxing this order promised next to no gain, so its structure is the one to which the parallel start relaxed. The list leaves out further states, from 0.0 up.", "At its size, the gap in r²SCAN is typically 20 to 40% too narrow, by our tests, and can be under half the real one."]}}